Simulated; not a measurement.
{"formula": "CaO", "space_group": "Fm-3m", "property": "the elastic constants, and the bulk, shear and Young's moduli, in a hybrid", "method": {"name": "small strains in a hybrid, starting from the crystal as relaxed in r²SCANh", "program": "dft", "run_in": "r²SCANh", "as_run": ["The DFT code strained the relaxed crystal in r²SCANh. Its stresses are corrected for a coarse k-mesh by runs of r²SCAN."], "in_general": "The crystal is strained slightly along each independent direction, in the hybrid that relaxed it and its own magnetic order. Each cell's atoms are relaxed on a coarse k-mesh, and r²SCAN's change of stress on a fine one corrects for that, except in a magnetic or correlated insulator, or where a strain nearly closes r²SCAN's gap. The moduli are Hill's means at 0 K. The DFT code relaxes the crystal and each strained cell's atoms, and gives the stresses. Our own scripts combine them and fit the constants."}, "notes": ["The DFT code strained the relaxed crystal in r²SCANh. Its stresses are corrected for a coarse k-mesh by runs of r²SCAN."], "values": {"bulk_modulus_in_GPa": 119, "shear_modulus_in_GPa": 84, "Young's_modulus_in_GPa": 203}, "structure": {"cell": {"a": 4.789}, "sites": [["Ca", "4a", 0, 0, 0], ["O", "4b", 0.5, 0.5, 0.5]], "relaxed_in": "r²SCANh", "starting_structure": "a measured one from the Crystallography Open Database"}, "notes_on_the_results": {"notes": ["Elastic constants in GPa (atoms relaxed under strains of about 1%): C₁₁ = 236, C₁₂ = 60.7, C₄₄ = 80.9.", "A polycrystal, by Hill's mean: bulk modulus 119 GPa, shear modulus 83.5 GPa, Young's modulus 203 GPa, Poisson's ratio 0.22.", "Held at the hybrid's lattice and not its own, and with its atoms relaxed, r²SCAN gives a bulk modulus of 119 GPa and a shear modulus of 82.8 GPa."]}, "run_times": {"this_calculation": ["r²SCAN relaxation in a fixed cell for the elastic constants, 3 runs (2 atoms, 9×9×9 k-mesh, 1 step): 3 to 5 s each on 4 vCPUs (AMD EPYC), summing to 13 s.", "r²SCANh relaxation in a fixed cell for the elastic constants, 2 runs (2 atoms, 5×5×5 k-mesh, 1 step): 4 to 9 s each on 16 vCPUs (AMD EPYC).", "r²SCAN single point for the elastic constants, 4 runs (2 atoms): from 1 s (5×5×5 k-mesh) to 3 s (9×9×9 k-mesh) on 4 vCPUs (AMD EPYC), summing to 7 s.", "Together these used 4.8 vCPU-minutes."]}}